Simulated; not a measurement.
{"reaction": "Zn(NEtMe)2 → Zn(NHMe)(NEtMe) + C2H4", "what": "Loss of an alkene from NEtMe in bis(ethylmethylamido)zinc, in the gas", "ligands": {"NEtMe": "ethylmethylamido", "NHMe": "methylamido"}, "about": "Each species is calculated as one uncharged molecule in vacuum, in its lowest form found, whatever its form in a real solid, liquid or vapour. Molecules are chosen to fill series, and some have never been made.", "series": ["Loss of an alkene from NEtMe in M(NEtMe)2, in the gas", "Loss of an alkene from X in ZnX2, in the gas", "Loss of an alkene from NEtMe in Zn(NEtMe)Z, in the gas"], "method": {"program": "The DFT code, in Gaussian basis sets, with all electrons and scalar relativity (X2C).", "structures": "Shapes, conformers and spins were searched with the learned potential OrbMol-v2. The lowest few of each spin were then relaxed in PBE0-D3(BJ), which also gave the harmonic vibrations. That used x2c-TZVPPall on C and H, and the energies' basis on other atoms.", "energies": "Single points on those structures, each with a search for lower electronic states, in x2c-TZVPPall (quadruple zeta from K on) with added diffuse functions, and with no counterpoise correction. Open shells are unrestricted, and so is a singlet where that lowers it. Each species has the spin that is lowest in ωB97M-V, which is the main method. ωB97M(2) is a double hybrid.", "CCSD(T)": "On restricted Hartree–Fock orbitals, in x2c-TZVPPall, plus MP2's change on going to x2c-QZVPPall with added diffuse functions. Hf to Hg instead have cc-pwCVTZ-PP and cc-pwCVQZ-PP, with core potentials. The valence is correlated, with any shells just under it, and the rest is frozen. It isn't extrapolated to a complete basis.", "thermal_terms": "An ideal gas at 1 bar, of rigid rotors with PBE0-D3(BJ)'s unscaled harmonic vibrations. The entropy of modes under about 100 cm⁻¹ is damped by Grimme's formula. Only one conformer counts, so entropies and free energies of floppy molecules are rough. All the methods share these terms, and the spin–orbit shift.", "charges_and_bond_orders": "Intrinsic charges and spin populations come from the DFT code's own form of intrinsic atomic orbitals, and bond orders are Wiberg–Mayer indices in similar orbitals.", "spin_orbit_coupling": "Only degenerate radicals' first-order lowering is counted, from their PBE0 orbitals, or for a free atom from the DFT code's built-in PBE atom."}, "check_against_measurements": "This kind of step is unchecked, as the check had no such case. On 16 measured enthalpies of reductive elimination (of H2, CH4, SiH4 or a halogen, mostly from groups 13 and 14), ωB97M-V is off by a mean of 11 kJ/mol (3.7%), and passes the marks that were set beforehand.", "check_of_the_search": "Of 139 random reactions that were searched again, with 2.5 times the effort and other random starts, 0 of 263 species and 2 of 32 saddles came out over 4 kJ/mol lower. The largest fall in a barrier was 41 kJ/mol (13%). The reaction enthalpies moved by a mean of 0.1 kJ/mol (0.04%). That leaves out 1 whose repeat hadn't ended.", "products_less_reactants": {"enthalpy_at_298_K_kJ_per_mol": {"ωB97M-V": 82.6, "PBE0-D3(BJ)": 96.9, "r²SCAN-D4": 90.2, "ωB97M(2)": 86.0, "CCSD(T)": 83.0}, "agreement": "The 5 values agree on its sign. They span 14 kJ/mol, or 17% of ωB97M-V's.", "its_parts_kJ_per_mol": {"ωB97M-V electronic energy": 92.0, "spin–orbit shift": 0.0, "PBE0-D3(BJ) zero-point energy": -13.0, "heating to 298 K": 3.6}, "PBE0-D3(BJ)_entropy_at_298_K_J_per_mol_K": 174, "ωB97M-V_Gibbs_energy_at_1_bar_kJ_per_mol": {"298 K": 31, "500 K": -6, "700 K": -42}, "D3(BJ)_dispersion's_part_of_PBE0's_value_kJ_per_mol": 11.6}, "barrier": {"path": "One step, in the reactant's spin, in which a hydrogen moves from the alkyl group's second carbon to the ligand's donor atom, whose bond to that group breaks. No other mechanism was searched, and one may be faster.", "search": "It's the lowest found in 48 tries with the learned potential OrbMol-v2, refined in PBE0-D3(BJ). Only the potential's own saddle, which lies close by, was followed downhill to both sides.", "check_against_measurements": "This kind of step is unchecked, as the check had no such case. A check on 9 measured activation energies (of β-hydride elimination from alkyls of B, Al and Ga, and of the decay of SiH4, Si2H6 and GeH4) missed its marks, as only 5 gave a saddle in PBE0. With ωB97M-V added for such saddles, 9 of the same cases give one, and ωB97M-V is off by a mean of 10 kJ/mol (6.3%), and most on Si2H6, whose saddle lies under its products. Its changes between like molecules are 83% off, and too few are clear for a verdict.", "from_the_separate_reactants_to_the_saddle_without_tunnelling": {"enthalpy_at_298_K_kJ_per_mol": {"ωB97M-V": 267.6, "PBE0-D3(BJ)": 257.0, "r²SCAN-D4": 251.8, "ωB97M(2)": 267.9, "CCSD(T)": 264.2}, "agreement": "The 5 values agree on its sign. They span 16 kJ/mol, or 6% of ωB97M-V's.", "its_parts_kJ_per_mol": {"ωB97M-V electronic energy": 282.9, "spin–orbit shift": 0.0, "PBE0-D3(BJ) zero-point energy": -14.6, "heating to 298 K": -0.8}, "PBE0-D3(BJ)_entropy_at_298_K_J_per_mol_K": 3, "ωB97M-V_Gibbs_energy_at_1_bar_kJ_per_mol": {"298 K": 267, "500 K": 266, "700 K": 265}, "D3(BJ)_dispersion's_part_of_PBE0's_value_kJ_per_mol": -0.7}, "saddle_in_PBE0-D3(BJ)": {"imaginary_wavenumber_cm⁻¹": 1100, "breaking": [{"bond": "C–H", "length_Å": 1.69, "order": 0.3}, {"bond": "N–C", "length_Å": 1.549, "order": 0.87}], "forming": [{"bond": "N–H", "length_Å": 1.155, "order": 0.56}], "moving_hydrogen's_intrinsic_charge_e": 0.27, "centre's_intrinsic_charge_e": 1.29, "atoms_Å": "Zn 0.000 0.000 0.000; C -1.017 3.489 1.308; C 0.207 2.760 0.881; N -0.158 1.319 1.316; C 0.387 1.021 2.650; H -1.179 1.819 1.516; H -1.617 3.896 0.497; H -0.885 4.213 2.109; H 1.141 3.031 1.381; H 0.395 2.741 -0.199; H 1.476 0.968 2.634; H 0.078 1.824 3.327; H -0.007 0.077 3.025; C -2.356 -1.605 -0.788; C -1.173 -1.974 -1.657; N 0.001 -1.212 -1.325; C 1.151 -1.544 -2.123; H -2.613 -0.547 -0.902; H -3.240 -2.185 -1.053; H -2.143 -1.801 0.268; H -0.970 -3.053 -1.554; H -1.439 -1.819 -2.715; H 2.016 -0.942 -1.840; H 1.437 -2.601 -2.013; H 0.968 -1.369 -3.193"}}, "rates": {"method": "Transition-state theory for this one path, with no tunnelling or recrossing. It's capped where the step or its reverse would outrun the collisions of hard spheres 5 Å across. It's the forward rate alone, in the high-pressure limit, so a small molecule at a reactor's pressure can be far slower, and a surface far faster. The rates aren't checked against measurements, and an error of 10 kJ/mol changes one 8-fold at 300 °C. The methods share their entropies, whose error can be tenfold too, and isn't in the spread.", "200 °C": {"log10_of_the_rate_per_s": {"ωB97M-V": -16.4, "PBE0-D3(BJ)": -15.2, "r²SCAN-D4": -14.6, "ωB97M(2)": -16.4, "CCSD(T)": -16.0}, "spread_across_methods_in_powers_of_ten": 1.8, "in_ωB97M-V": {"set_by": "the saddle", "ΔH_kJ_per_mol": 268, "log10_of_the_prefactor_of_exp(−ΔH/RT)_per_s": 13.2}}, "300 °C": {"log10_of_the_rate_per_s": {"ωB97M-V": -11.1, "PBE0-D3(BJ)": -10.2, "r²SCAN-D4": -9.7, "ωB97M(2)": -11.1, "CCSD(T)": -10.8}, "spread_across_methods_in_powers_of_ten": 1.5, "in_ωB97M-V": {"set_by": "the saddle", "ΔH_kJ_per_mol": 268, "log10_of_the_prefactor_of_exp(−ΔH/RT)_per_s": 13.3}}, "400 °C": {"log10_of_the_rate_per_s": {"ωB97M-V": -7.4, "PBE0-D3(BJ)": -6.6, "r²SCAN-D4": -6.2, "ωB97M(2)": -7.4, "CCSD(T)": -7.2}, "spread_across_methods_in_powers_of_ten": 1.3, "in_ωB97M-V": {"set_by": "the saddle", "ΔH_kJ_per_mol": 268, "log10_of_the_prefactor_of_exp(−ΔH/RT)_per_s": 13.4}}}, "species": [{"species": "Zn(NEtMe)2", "name": "bis(ethylmethylamido)zinc", "formula": "C6H16N2Zn", "spin": "singlet", "starts_relaxed": {"by the learned potential": 32, "by DFT, until clearly higher": 3}, "in_PBE0-D3(BJ)": {"bonds_to_the_centre": [{"ligand": "NEtMe", "count": 2, "distances_Å": {"Zn–N": 1.795}, "bond_order": 0.53, "relaxed_force_constant_N_per_m": 357, "ligand's_intrinsic_charge_e": -0.67}], "angles_degrees": {"N–Zn–N": [179]}, "centre's_charge_e": {"intrinsic": 1.34, "Bader": 1.06}, "dipole_moment_D": 0.23, "highest_filled_level_eV": -5.64, "orbital_gap_eV": 5.38, "zero_point_energy_kJ_per_mol": 575.3, "entropy_at_298_K_J_per_mol_K": 479, "strongest_harmonic_infrared_bands_[cm⁻¹,km/mol]": [[1219, 136], [1284, 142], [2937, 202], [2951, 496], [3095, 112]], "atoms_Å": "Zn 0.000 0.000 0.000; C -2.312 0.537 1.847; C -1.279 1.637 1.951; N -0.166 1.435 1.065; C 0.815 2.482 1.147; H -1.878 -0.435 2.101; H -2.718 0.476 0.833; H -3.146 0.714 2.528; H -0.931 1.706 2.996; H -1.763 2.605 1.736; H 0.387 3.465 0.893; H 1.241 2.573 2.159; H 1.645 2.303 0.460; C -1.052 -0.258 -2.806; C -0.294 -1.504 -2.403; N 0.202 -1.437 -1.056; C 0.914 -2.622 -0.661; H -0.411 0.627 -2.750; H -1.419 -0.334 -3.830; H -1.916 -0.097 -2.154; H -0.956 -2.379 -2.520; H 0.537 -1.664 -3.111; H 1.275 -2.543 0.367; H 0.279 -3.520 -0.716; H 1.790 -2.812 -1.301"}}, {"species": "Zn(NHMe)(NEtMe)", "name": "(ethylmethylamido)(methylamido)zinc", "formula": "C4H12N2Zn", "spin": "singlet", "starts_relaxed": {"by the learned potential": 32, "by DFT, until clearly higher": 2}, "in_PBE0-D3(BJ)": {"bonds_to_the_centre": [{"ligand": "NHMe", "count": 1, "distances_Å": {"Zn–N": 1.79}, "bond_order": 0.56, "relaxed_force_constant_N_per_m": 319, "ligand's_intrinsic_charge_e": -0.67}, {"ligand": "NEtMe", "count": 1, "distances_Å": {"Zn–N": 1.794}, "bond_order": 0.53, "relaxed_force_constant_N_per_m": 358, "ligand's_intrinsic_charge_e": -0.68}], "angles_degrees": {"N–Zn–N": [178]}, "centre's_charge_e": {"intrinsic": 1.34, "Bader": 1.06}, "dipole_moment_D": 0.24, "highest_filled_level_eV": -5.67, "orbital_gap_eV": 5.3, "zero_point_energy_kJ_per_mol": 428.1, "entropy_at_298_K_J_per_mol_K": 434, "strongest_harmonic_infrared_bands_[cm⁻¹,km/mol]": [[1144, 104], [2939, 87], [2953, 270], [2982, 178], [3095, 84]], "atoms_Å": "Zn 0.000 0.000 0.000; C -0.888 0.100 2.749; N -0.548 -0.664 1.570; H -1.196 1.110 2.471; H -0.061 0.205 3.465; H -1.733 -0.346 3.288; H -0.324 -1.621 1.788; C -1.801 0.344 -2.386; C -0.397 0.810 -2.704; N 0.500 0.664 -1.590; C 1.834 1.114 -1.881; H -1.810 -0.714 -2.107; H -2.460 0.464 -3.247; H -2.228 0.919 -1.559; H -0.433 1.863 -3.028; H -0.019 0.245 -3.573; H 2.284 0.555 -2.716; H 1.857 2.179 -2.162; H 2.490 0.993 -1.017"}}, {"species": "C2H4", "name": "ethylene", "formula": "C2H4", "smiles": "C=C", "spin": "singlet"}], "run_times": ["search over shapes, conformers and spins, with the learned potential OrbMol-v2, 3 runs (6 to 25 atoms): 14 to 89 s each on 4 vCPUs (AMD EPYC).", "PBE0-D3(BJ) relaxations and vibrations, in the DFT code, 2 runs (19 to 25 atoms): 227 to 481 s each on 8 vCPUs (AMD EPYC).", "single points in four functionals, with PBE0's charges and bond orders, in the DFT code, 3 runs (19 to 25 atoms): 103 to 199 s each on 8 vCPUs (AMD EPYC).", "PBE0-D3(BJ) relaxations and vibrations, in the DFT code (6 atoms): 10 s on 4 vCPUs (AMD EPYC).", "single points in four functionals, with PBE0's charges and bond orders, in the DFT code (6 atoms): 17 s on 4 vCPUs (AMD EPYC).", "CCSD(T) in a triple-zeta basis, and MP2 in a quadruple-zeta one, in the DFT code, 2 runs (25 atoms): 27 to 28 s each on one H200.", "CCSD(T) in a triple-zeta basis, and MP2 in a quadruple-zeta one, in the DFT code (19 atoms): 424 s on 16 vCPUs (AMD EPYC).", "CCSD(T) in a triple-zeta basis, and MP2 in a quadruple-zeta one, in the DFT code (6 atoms): 5 s on 4 vCPUs (AMD EPYC).", "search for the saddle point, with the learned potential OrbMol-v2 (25 atoms): 417 s on 4 vCPUs (Intel Xeon).", "PBE0-D3(BJ) saddle search and vibrations, in the DFT code (25 atoms): 176 s on 8 vCPUs (AMD EPYC)."]}